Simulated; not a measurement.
{"formula": "LaAg2In", "space_group": "Fm-3m", "property": "relaxed structure and formation energy", "method": {"name": "r²SCAN", "program": "dft", "known_error": "On alloys and other crystals with few anions or none in our tests, it missed measured formation enthalpies by 0.05 eV per atom and volumes by 1.5% on average. Its competing phases and elements may have used one too. Put on one zero, their energies agreed within 0.13 meV per atom in nine of ten, but about one magnetic run in fifty ended in another state."}, "notes": ["A learned potential took the relaxation's first steps, and DFT finished it. No distortion of lower symmetry was looked for, except any that an order of spins or orbitals brings, so the crystal may be unstable against one.", "The hull is built from a list of measured and predicted phases of these elements, in the same method. Most of those were relaxed by a learned potential and then loosely by DFT, which in a few left the potential's cell as it was.", "In our tests the cohesive energies of 22 transition metals missed by 0.4 eV per atom on average, and a compound carries its elements' errors in proportion.", "The states at the Fermi level are averaged over about 0.1 eV.", "The formation energy is relative to double hcp La, fcc Ag and tetragonal In."], "values": {"formation_energy_eV_per_atom": -0.403, "energy_above_hull_meV_per_atom": 15, "cohesive_energy_eV_per_atom": 3.42, "band_gap_eV": 0.0, "states_at_fermi_level_per_eV_per_atom": 0.36, "unenhanced_sommerfeld_coefficient_mJ_per_K2_per_mol_of_atoms": 0.84, "density_g_per_cm3": 8.35, "volume_Å3_per_atom": 23.34, "magnetic_order": "none", "dimensions_of_bonding": 3, "is_polar": false, "nearest_neighbours_Å": {"Ag–In": 3.12, "La–Ag": 3.12}, "neighbours": {"La": "8 Ag at 3.12 Å and 6 In at 3.60 Å", "Ag": "4 In at 3.12 Å, 4 La at 3.12 Å and 6 Ag at 3.60 Å", "In": "8 Ag at 3.12 Å and 6 La at 3.60 Å"}, "lowest_mixture_of_other_formulas": [{"formula": "LaAg4In", "space_group": "F-43m", "share_of_atoms": 0.5, "formation_energy_eV_per_atom": -0.29, "structure_is_from": "Alexandria"}, {"formula": "LaAgIn", "space_group": "Imm2", "share_of_atoms": 0.5, "formation_energy_eV_per_atom": -0.546, "structure_is_from": "Alexandria"}], "energy_above_that_mixture_meV_per_atom": 15}, "measured": ["Measured at an unlisted temperature: a = 7.156 Å (Galera et al., Journal of the Less Common Metals, 1984; COD 1509645). The relaxed volume is 1.9% larger.", "Measured: volume 22.90 Å³/atom (diffraction)."], "structure": {"cell": {"a": 7.202}, "sites": [["La", "4a", 0, 0, 0], ["Ag", "8c", 0.25, 0.25, 0.25], ["In", "4b", 0.5, 0.5, 0.5]], "relaxed_in": "r²SCAN", "before_relaxation": {"source": "a measured one from the Crystallography Open Database", "space_group": "Fm-3m", "cell": {"a": 7.156}, "sites": [["La", "4a", 0, 0, 0], ["Ag", "8c", 0.25, 0.25, 0.25], ["In", "4b", 0.5, 0.5, 0.5]]}}, "notes_on_the_results": {"notes": ["Another structure of this formula, one from OQMD in space group Pmmn, lies 1 meV per atom below the crystal, which counts as a tie, and has nearly the same volume.", "The relaxed crystal is itself among the listed phases, one from the Materials Project, and the Materials Project or the COD lists a sample in its space group.", "No lower state came from starting with parallel or opposed spins."]}, "run_times": {"relaxation_and_ground_state": ["r²SCAN single point, 9 runs: from 5 s (4 atoms, 7×7×7 k-mesh, light settings) to 14 s (8 atoms, 216 k-points, spin-polarised, light settings) on 4 vCPUs, summing to 65 s.", "r²SCAN relaxation, 2 runs (4 atoms, 4 steps): 9 s (432 k-points) and 13 s (13×13×13 k-mesh) on 4 vCPUs.", "r²SCAN single point with band energies (4 atoms, 8×8×8 k-mesh, bands at 96 k-points): 7 s on 4 vCPUs (AMD EPYC).", "Together these used 6.3 vCPU-minutes."]}}